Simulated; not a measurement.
{"formula": "BaO", "space_group": "Fm-3m", "property": "the optical frequencies, with the atoms that move in each", "method": {"name": "lattice dynamics at Γ, starting from the crystal as relaxed in PBEsol", "program": "our DFT code", "run_in": "PBEsol", "as_run": ["Our DFT code calculated the vibrations at Γ by perturbation theory in PBEsol, for the relaxed crystal."], "in_general": "The harmonic frequencies at the zone centre of the primitive cell are calculated in the ground state's own method and magnetic order, for a metal or an insulator. They leave out the longitudinal shift, anharmonicity and the rest of the zone, so they can't show that a crystal is stable. Against 15 or more crystals' measurements, r²SCAN's and HSE06's highest frequency was typically 2 or 3% off, more if soft. Our DFT code gives the force constants, or VASP the forces on displaced atoms, from which our own scripts take them. The scripts impose the crystal's symmetry and the acoustic sum rule, and find the modes."}, "notes": ["Our DFT code calculated the vibrations at Γ by perturbation theory in PBEsol, for the relaxed crystal."], "values": {"lowest_optical_vibration_at_Γ_in_cm⁻¹": 77, "highest_vibration_at_Γ_without_the_longitudinal_shift_in_cm⁻¹": 77}, "structure": {"cell": {"a": 5.49}, "sites": [["Ba", "4a", 0, 0, 0], ["O", "4b", 0.5, 0.5, 0.5]], "relaxed_in": "PBEsol", "starting_structure": "a measured one from the Crystallography Open Database"}, "notes_on_the_results": {"notes": ["Optical vibrations at Γ in cm⁻¹: 77 (×3). Its kinetic energy is 90% O and 10% Ba. In a polar crystal these are the transverse frequencies.", "Each element's frequency in cm⁻¹, if one of its atoms moved in every primitive cell, all in step, with the other atoms held, as a root mean square over sites and directions: Ba 25 and O 73. That leaves out the forces between an atom and its own copies, the nearest 3.9 Å away, so an atom that moved alone could be far faster. The root mean square of all the frequencies at Γ, with the three acoustic ones as zero, is 55 cm⁻¹."]}, "run_times": {"this_calculation": ["Our DFT code, PBEsol DFPT Γ-point phonons with their ground state (2 atoms, 7×7×7 k-mesh): 14 s on 4 vCPUs (Intel Xeon)."]}}